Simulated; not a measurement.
{"subject": "Segregation of Al in place of Ni to the coincidence interface of NiAl(110) with two sheets of graphene", "series": ["Guests in place of Ni at the coincidence interface of NiAl(110) with two sheets of graphene, in which the guest changes", "Al in place of Ni at the interfaces of NiAl (CsCl type), in which the other material or the faces that meet changes"], "method": "Plane-wave PAW r²SCAN+rVV10, at a cutoff of 480 eV, with no spin–orbit coupling, zero-point energy or entropy. The periodic cell has 188 sites and one guest for every 1.04 nm² of the interface, 8.6 Å from its images. Its size is fixed, and its second interface, whose atoms are held, is 13.7 Å away across the NiAl. The learned potential PET-MAD proposed forms at the interface from 41 starts. r²SCAN+rVV10 relaxed 7 of those forms, mostly the likeliest to be lowest. The perfect crystal, in a cell of 128 sites, was searched likewise. A guest beside a vacancy wasn't tried, and a large one may lie lower there. Nor was it tried on the sites of the C or inside that, where it may lie lower. Relaxations ran to 0.015 eV/Å, looser than the program's default, on 5 k-points with a Gaussian smearing of 0.25 eV. Each energy is a single point on 29 k-points, at a smearing of 0.15 eV, with a search for lower electronic states, extrapolated to no smearing. In those the program solves a few k-points and interpolates to the rest, which isn't its default, and the search's trials take a coarser mesh. The other cells' meshes are about as dense. The other methods are such single points on r²SCAN+rVV10's lowest structures, scaled to their own volume of NiAl: rev-vdW-DF2 (390 eV, lengths × 1.0083) and RPBE+D4 (390 eV, lengths × 0.9979). Neighbours are an element's atoms up to 1.25 times as far as its nearest. A segregation energy is a form's energy less that of the guest's lowest form in the perfect crystal, so a negative one means that the interface binds it. Whether the guest would dissolve or precipitate isn't tested.", "known_errors": "In our tests on 6 cases at interfaces, twice the area moved the lowest segregation energy by 0.04 eV on average (8% of the mean size, and at most 0.11 eV), and the change in the work of separation by 0.07 eV on average (8% of the mean size, and at most 0.18 eV). Harder searches on other potentials found a form over 0.05 eV lower, in the bulk or at the interface, in none of 20 random cases, and on the faces in 4 of 20. None of those tests had a compound wire or SiO2. ", "lab_check": "Too few measurements could be compared to pass or fail our segregation energies at interfaces. Against the only one, a loosely measured enthalpy at Al's interface with Al₂O₃, r²SCAN bound the guest too weakly, by 57% of the measured size.", "clean_interface": {"method": "r²SCAN+rVV10", "surface_cells_of_wire_and_partner": [9, 20], "angle_between_their_shortest_lattice_vectors_deg": 30.0, "wire_strain_percent": 0, "partner_principal_strains_percent": [0.8, -1.2], "wire_thickness_A": 13.7, "partner_thickness_A": 7.0, "wire_atoms_in_a_full_layer": 18, "wire_atoms_added_at_the_interface": 0, "wires_outer_layers": [{"atoms": 18, "spacing_from_the_partners_first_layer_A": 3.64}], "pairs_across_the_interface": {"Al-C": {"shortest_A": 3.58}, "Ni-C": {"shortest_A": 3.73}}, "work_of_separation_J_m2": 0.39, "work_of_parting_one_layer_within_the_wire_J_m2": 4.08, "found_by": "learned potentials' searches over translations and the number of the wire's formula units, with the lowest forms relaxed in r²SCAN+rVV10. The orientation and termination were chosen, and the interface was kept sharp."}, "in_the_perfect_crystal": [{"form": "in place of Ni", "r²SCAN+rVV10": {"site_without_the_guest": {"neighbours": "8 Al at a mean 2.47 Å and 6 Ni at a mean 2.86 Å", "Voronoi_volume_A3": 11.7}, "guest_to_neighbours_A": {"Al": [2.59, 2.59, 2.59, 2.59, 2.59, 2.59, 2.59, 2.59], "Ni": [2.79, 2.79, 2.79, 2.79, 2.79, 2.79]}, "guest_Voronoi_volume_A3": 12.6, "largest_move_of_the_host_A": 0.12, "guest_Bader_charge_e": 0.05}}], "at_the_interface": [{"form": "in place of Ni, 1.9 Å from the plane", "such_places_per_nm2": 1.92, "r²SCAN+rVV10": {"site_without_the_guest": {"neighbours": "6 Al at a mean 2.45 Å and 4 Ni at a mean 2.83 Å", "Voronoi_volume_A3": 15.5}, "guest_off_that_site_A": 0.49, "guest_to_neighbours_A": {"Al": [2.64, 2.64, 2.64, 2.64, 2.81, 2.81], "Ni": [2.7, 2.71, 3.16, 3.16], "C": [3.35, 3.38, 3.65, 3.73, 3.86, 3.9, 3.96, 4.01]}, "guest_Voronoi_volume_A3": 18.0, "largest_move_of_the_host_A": 0.2, "guest_Bader_charge_e": 0.18, "segregation_energy_eV": -1.27}}, {"form": "in place of Ni, 1.9 Å from the plane", "such_places_per_nm2": 1.92, "r²SCAN+rVV10": {"site_without_the_guest": {"neighbours": "6 Al at a mean 2.45 Å and 4 Ni at a mean 2.83 Å", "Voronoi_volume_A3": 15.5}, "guest_off_that_site_A": 0.49, "guest_to_neighbours_A": {"Al": [2.64, 2.64, 2.64, 2.64, 2.81, 2.81], "Ni": [2.7, 2.71, 3.15, 3.16], "C": [3.38, 3.4, 3.65, 3.67, 3.91, 3.92, 3.92, 3.97]}, "guest_Voronoi_volume_A3": 17.9, "largest_move_of_the_host_A": 0.2, "guest_Bader_charge_e": 0.17, "segregation_energy_eV": -1.26}}, {"form": "in place of Ni, 1.9 Å from the plane", "such_places_per_nm2": 0.96, "r²SCAN+rVV10": {"site_without_the_guest": {"neighbours": "6 Al at a mean 2.45 Å and 4 Ni at a mean 2.83 Å", "Voronoi_volume_A3": 15.5}, "guest_off_that_site_A": 0.52, "guest_to_neighbours_A": {"Al": [2.64, 2.64, 2.64, 2.64, 2.83, 2.83], "Ni": [2.71, 2.72, 3.19, 3.19], "C": [3.25, 3.52, 3.53, 3.58, 4.04, 4.04, 4.04, 4.06]}, "guest_Voronoi_volume_A3": 18.1, "largest_move_of_the_host_A": 0.19, "guest_Bader_charge_e": 0.14, "segregation_energy_eV": -1.26}}, {"form": "in place of Ni, 1.9 Å from the plane", "such_places_per_nm2": 0.96, "r²SCAN+rVV10": {"site_without_the_guest": {"neighbours": "6 Al at a mean 2.45 Å and 4 Ni at a mean 2.83 Å", "Voronoi_volume_A3": 15.4}, "guest_off_that_site_A": 0.52, "guest_to_neighbours_A": {"Al": [2.64, 2.64, 2.64, 2.64, 2.83, 2.83], "Ni": [2.72, 2.72, 3.19, 3.19], "C": [3.25, 3.53, 3.55, 3.56, 4.04, 4.04, 4.05, 4.05]}, "guest_Voronoi_volume_A3": 18.1, "largest_move_of_the_host_A": 0.19, "guest_Bader_charge_e": 0.13, "segregation_energy_eV": -1.26}}, {"form": "in place of Ni, 1.9 Å from the plane", "such_places_per_nm2": 0.96, "r²SCAN+rVV10": {"site_without_the_guest": {"neighbours": "6 Al at a mean 2.45 Å and 4 Ni at a mean 2.83 Å", "Voronoi_volume_A3": 15.5}, "guest_off_that_site_A": 0.47, "guest_to_neighbours_A": {"Al": [2.64, 2.64, 2.64, 2.64, 2.79, 2.8], "Ni": [2.7, 2.7, 3.14, 3.14], "C": [3.57, 3.59, 3.59, 3.6, 3.62, 3.63, 4.29, 4.32, 4.33, 4.34, 4.37, 4.39]}, "guest_Voronoi_volume_A3": 17.8, "largest_move_of_the_host_A": 0.19, "guest_Bader_charge_e": 0.18, "segregation_energy_eV": -1.25}}, {"form": "in place of Ni, 1.9 Å from the plane", "such_places_per_nm2": 1.92, "r²SCAN+rVV10": {"site_without_the_guest": {"neighbours": "6 Al at a mean 2.45 Å and 4 Ni at a mean 2.83 Å", "Voronoi_volume_A3": 15.5}, "guest_off_that_site_A": 0.48, "guest_to_neighbours_A": {"Al": [2.64, 2.64, 2.64, 2.64, 2.81, 2.81], "Ni": [2.71, 2.71, 3.15, 3.15], "C": [3.39, 3.43, 3.64, 3.71, 3.88, 3.92, 3.92, 3.99]}, "guest_Voronoi_volume_A3": 18.0, "largest_move_of_the_host_A": 0.19, "guest_Bader_charge_e": 0.15, "segregation_energy_eV": -1.25}}], "lowest_form": {"segregation_energy_eV": {"r²SCAN+rVV10": -1.27, "rev-vdW-DF2": -1.25, "RPBE+D4": -1.16}, "agreement": "The methods agree on the sign. In r²SCAN+rVV10, rev-vdW-DF2 and RPBE+D4 the interface binds the guest. They span 0.11 eV, or 9% of the largest."}, "cohesion": {"method": "The cell is parted between its two materials by 13 Å of vacuum, with a dipole correction, and relaxed. The change in the work of separation is the guest's energy on the faces less that in its lowest form at the interface (Rice and Wang's measure), so a positive one strengthens it and a negative one embrittles it. This is ideal brittle parting, with no plasticity, and it matters only as far as the guest gathers there. r²SCAN+rVV10 relaxed 2 of the potential's forms on the faces. The two materials stay joined at the cell's second interface.", "lab_check": "This sort missed its lab check, of the sign of a guest's effect on adhesion. With the guest in the lowest form that counted on either face, r²SCAN (in some cases r²SCAN+rVV10) had the right sign in 12 of 13 cases where it lowers a measured adhesion, and in 6 of 11 where it raises one (3 of 11 before we found values on oxides' faces unsound, and stopped counting them). With the guest kept on the wire's face those were 9 of 13 and 9 of 11. Most of the measurements are loose, and a bare face can be far more reactive than a real one.", "with_the_guest_on_the_face_of_the_wire": {"form": "in place of Ni, 0.3 Å beyond the outermost plane of the face of NiAl", "r²SCAN+rVV10": {"site_without_the_guest": {"neighbours": "6 Al at a mean 2.45 Å and 4 Ni at a mean 2.83 Å"}, "guest_off_that_site_A": 0.53, "guest_to_neighbours_A": {"Al": [2.64, 2.64, 2.64, 2.64, 2.82, 2.82], "Ni": [2.71, 2.71, 3.18, 3.18]}, "largest_move_of_the_host_A": 0.2, "guest_Bader_charge_e": 0.12, "change_in_work_function_eV": -0.12, "segregation_energy_eV": -1.29}, "change_in_work_of_separation_eV_per_guest": {"r²SCAN+rVV10": -0.03, "rev-vdW-DF2": 0.02, "RPBE+D4": 0.02}, "at_this_coverage": {"r²SCAN+rVV10": {"J_m2": 0.0, "percent_of_the_clean_work": -1.2}}, "agreement": "In r²SCAN+rVV10, rev-vdW-DF2 and RPBE+D4 the value is within 0.05 eV of zero."}, "with_the_guest_on_the_face_of_the_other_material": "No form there counted, so there's no value, though that parting may be the easier one."}, "structure": {"about": "The lowest form at the interface, relaxed in r²SCAN+rVV10, in Å, from the guest outwards. The interface is normal to z.", "cell": [[8.573, 0.0, 0.0], [0.0, 12.123, 0.0], [-4.121, 0.0, 20.717]], "atoms": "Al 0.00 0.00 0.00; Al 1.47 2.17 -0.31; Al 1.47 -2.17 -0.32; Al -1.48 -2.17 -0.32; Al -1.48 2.17 -0.32; Ni 2.66 0.00 -0.44; Ni -2.67 0.00 -0.44; Al 1.41 0.00 -2.43; Al -1.41 0.00 -2.43; Ni 0.00 2.02 -2.43; Ni 0.00 -2.03 -2.43; C 0.58 -0.39 3.28; C -0.14 0.83 3.28; C -0.14 -1.60 3.27; C -1.56 0.83 3.28; C 2.01 -0.39 3.28; C 0.58 2.04 3.27; C -1.56 -1.60 3.27; C -2.28 -0.39 3.28; Ni 0.00 4.09 -0.52; Ni -0.01 -4.09 -0.52; Ni 2.84 2.00 -2.41; Ni 2.84 -2.00 -2.41; Ni -2.85 2.00 -2.41; Ni -2.85 -2.00 -2.41; C 2.72 0.83 3.27; C 2.01 2.04 3.26; C 0.58 -2.81 3.26; Ni 0.00 0.00 -4.44; C -2.28 2.04 3.27; C 2.72 -1.60 3.27; C -0.14 3.25 3.26; Al 4.28 -1.99 -0.31; Al 4.28 1.99 -0.32; C 2.01 -2.81 3.25; C -1.56 3.25 3.26; Al 4.28 0.00 -2.32; C -2.28 -2.81 3.26; Al 1.43 4.05 -2.43; Al 1.43 -4.05 -2.43; Al -1.44 4.05 -2.43; Al -1.44 -4.05 -2.43; C -3.71 -0.39 3.27; Ni 2.90 4.07 -0.52; Ni 2.91 -4.08 -0.52; Ni -2.91 4.07 -0.52; Ni -2.91 -4.08 -0.52; Al 1.42 2.02 -4.44; Al 1.42 -2.02 -4.44; Al -1.43 2.02 -4.44; Al -1.43 -2.02 -4.44; C -0.14 -4.02 3.24; Ni 2.87 0.00 -4.41; Ni -2.88 0.00 -4.41; C -3.71 2.04 3.26; C 2.72 3.25 3.25; C -1.56 -4.02 3.25; C 0.58 4.46 3.24; C -4.42 0.83 3.27; C -3.71 -2.81 3.26; C -4.42 -1.60 3.26; C 2.72 -4.02 3.24; C 2.01 4.46 3.24; C -2.28 4.46 3.24; Ni 0.00 4.06 -4.45; Ni 0.00 -4.06 -4.45; C 0.58 -5.24 3.24; Al 1.44 -6.06 -0.34; Al -1.45 6.06 -0.34; Al 4.28 4.02 -2.45; Al 4.28 -4.03 -2.45; C -4.42 3.25 3.25; C 2.01 -5.24 3.24; Al 4.28 2.02 -4.43; Al 4.28 -2.02 -4.43; C -0.14 5.67 3.24; Ni 0.00 6.06 -2.44; C -2.28 -5.24 3.24; Al 1.43 0.00 -6.45; Al -1.44 0.00 -6.45; C 0.65 -0.40 6.58; C -0.78 -0.40 6.58; C -3.70 4.46 3.24; Ni 2.85 4.04 -4.45; Ni 2.85 -4.04 -4.45; Ni -2.86 4.04 -4.45; Ni -2.86 -4.04 -4.45; C -1.56 5.67 3.24; C 1.37 0.81 6.58; Ni 0.00 2.02 -6.47; Ni 0.00 -2.02 -6.47; C -1.49 0.81 6.58; C -4.42 -4.02 3.25; C 1.37 -1.62 6.58; C 0.65 2.02 6.58; C -0.78 2.02 6.58; C -1.49 -1.62 6.58; C 2.72 5.67 3.24; Ni 2.87 6.06 -2.45; Ni -2.88 6.06 -2.45; C -3.71 -5.24 3.24; C 0.65 -2.83 6.58; C 2.79 0.81 6.58; C -0.78 -2.83 6.58; C -2.92 0.81 6.58; C 2.79 -1.62 6.58; Ni 2.85 2.02 -6.47; Ni 2.85 -2.02 -6.47; Ni -2.86 2.02 -6.47; Ni -2.86 -2.02 -6.47; C -2.92 -1.62 6.58; Al 4.28 6.06 -0.30; C 1.37 3.23 6.58; C -1.49 3.23 6.58; C -3.64 -0.41 6.58; Al 1.43 6.06 -4.45; Al -1.44 6.06 -4.45; Al 4.28 0.00 -6.45; Al 1.42 4.04 -6.46; Al 1.42 -4.04 -6.47; Al -1.43 4.04 -6.46; Al -1.43 -4.04 -6.46; C -3.64 2.02 6.58; C 1.37 -4.04 6.58; C 2.79 3.23 6.58; C -1.49 -4.04 6.58; C -4.42 5.67 3.24; C -2.92 3.23 6.58; C 0.65 4.44 6.58; C -0.78 4.44 6.58; C -3.64 -2.83 6.58; C 2.79 -4.04 6.58; C -2.92 -4.04 6.58; C -5.06 -0.40 6.58; C 0.65 -5.25 6.58; C -0.78 -5.25 6.58; Ni -0.01 0.00 -8.46; C -5.06 2.02 6.58; Al 4.28 6.06 -4.46; C -3.64 4.44 6.58; Al 4.28 4.04 -6.46; Al 4.28 -4.04 -6.47; C -5.06 -2.83 6.58; C 1.37 5.66 6.58; C -1.49 5.66 6.58; Al 1.42 -2.02 -8.49; Al 1.42 2.02 -8.49; Al -1.44 2.02 -8.49; Al -1.43 -2.02 -8.49; Ni 0.00 6.06 -6.48; Ni 2.85 0.00 -8.46; C 2.79 5.66 6.58; C -2.92 5.66 6.58; C -3.64 -5.25 6.58; Ni 2.85 6.06 -6.49; Ni -2.86 6.06 -6.49; Ni -0.01 4.04 -8.47; Ni 0.00 -4.04 -8.47; C -5.06 4.44 6.58; Al 4.28 2.02 -8.49; Al 4.28 -2.02 -8.49; Ni 2.85 4.04 -8.47; Ni 2.85 -4.04 -8.47; C -5.06 -5.25 6.58; Al 0.16 0.00 10.14; Ni 5.71 0.00 -8.46; Al -2.70 0.00 10.14; Al 1.42 6.06 -8.49; Al -1.43 6.06 -8.49; Ni -1.27 -2.02 10.31; Ni -1.27 2.02 10.31; Ni 1.59 -2.02 10.31; Ni 1.59 2.02 10.32; Al 0.16 4.04 10.14; Al 0.16 -4.04 10.14; Ni 5.71 4.04 -8.47; Ni 5.71 -4.04 -8.47; Al -2.70 -4.04 10.13; Al -2.70 4.04 10.14; Al 4.28 6.06 -8.50; Ni -4.13 2.02 10.32; Ni -4.13 -2.02 10.32; Al -5.55 0.00 10.14; Ni -1.27 6.06 10.31; Ni 1.59 6.06 10.31; Al -5.55 -4.04 10.13; Al -5.55 4.04 10.14; Ni -4.13 -6.06 10.32"}, "run_times": ["r²SCAN+rVV10 stresses of the perfect crystal, for its lattice, in the DFT code (2 atoms): 11 s on 16 vCPUs (AMD EPYC).", "relaxations with the learned potential PET-MAD, which propose the guest's sites, 3 runs (128 to 188 atoms): 48 to 231 s each on 16 vCPUs (AMD EPYC).", "r²SCAN+rVV10 relaxation, 16 runs (128 to 188 atoms): 196 to 2,278 s each on 8 vCPUs (AMD EPYC, Intel Xeon).", "r²SCAN+rVV10 single point, with a search for lower electronic states, in the DFT code, 4 runs (128 to 188 atoms): 189 to 857 s each on 16 vCPUs (AMD EPYC, Intel Xeon).", "rev-vdW-DF2 stresses of the perfect crystal, for its lattice, in the DFT code (2 atoms): 11 s on 16 vCPUs (AMD EPYC).", "rev-vdW-DF2 single point, with a search for lower electronic states, in the DFT code, 3 runs (128 to 188 atoms): 89 to 1,251 s each on 16 vCPUs (AMD EPYC, Intel Xeon).", "RPBE+D4 stresses of the perfect crystal, for its lattice, in the DFT code (2 atoms): 8 s on 16 vCPUs (AMD EPYC).", "RPBE+D4 single point, with a search for lower electronic states, in the DFT code, 3 runs (128 to 188 atoms): 73 to 1,422 s each on 16 vCPUs (AMD EPYC, Intel Xeon).", "r²SCAN+rVV10 single point, with a search for lower electronic states, in the DFT code, 7 runs (188 atoms): 34 to 57 s each on one H200.", "rev-vdW-DF2 single point, with a search for lower electronic states, in the DFT code, 3 runs (188 atoms): 19 to 24 s each on one H200.", "RPBE+D4 single point, with a search for lower electronic states, in the DFT code, 3 runs (188 atoms): 18 to 23 s each on one H200."]}